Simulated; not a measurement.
{"subject": "A step of wet etching: the B–O bond of BF₂–OSi(OH)₃, attacked in water by H₂PO₄⁻, with 3 further water molecules", "context": "The cluster is a free molecule that stands for one site of borosilicate glass, with no lattice to hold it. The etchant is met in hot phosphoric acid. Clusters and etchants are crossed systematically, so this needn't be a workable etch, and one step's rate isn't a film's etch rate.", "cluster_smiles": "O[Si](O)(O)[O:2][B:1](F)F", "etchant_smiles": "[O-:3]P(O)(O)=O", "numbered_atoms": "1 is the centre, 2 leaves it, and 3 or an atom like it attacks. Protons on N, O, S and halogens are free to move, so the names are of the starting forms.", "total_charge": -1, "method": {"search": "A learned potential (OrbMol-v2), with a correction for the solvent that we fitted to DFT, searched at random for the complexes, intermediates and saddles, with protons passing directly or by way of the other molecules. It kept only paths on which the named etchant breaks the named bond, though a water may bind the centre too, and which leave the cluster's other bonds whole. So an attack by another of the molecules, on another bond or on a capping group may be faster. Most of that search ran on a quicker network that we taught to copy the potential, which then refined the lowest. All structures are closed shells, so no path by way of radicals, or of the solid's own electrons and holes, was searched.", "structures_and_vibrations": "B3LYP-D4 in PySCF, in a C-PCM continuum of water with SMD's radii (but at least 2 Å for metals), then converged the lowest candidates, followed each saddle downhill to both its ends by relaxations in short steps, and gave the vibrations, by differences of its forces. Its basis is def2-SVP on H to F, and def2-TZVP on heavier atoms without the main groups' f functions, with diffuse functions on N, chalcogens and halogens. Every structure, vibration and energy here is from DFT or beyond. ", "energies": "Final energies are single points by PySCF, in the def2-TZVPD basis with density fitting, in SMD's continuum of water at 25 °C, with SMD18's radii for Br and I and at least 2 Å for each metal. Elements past Kr have def2's scalar-relativistic core potentials, and there is no other relativity, no spin–orbit coupling and no counterpoise correction. The second continuum is C-PCM, with 1.2 times the van der Waals radii (1.32 Å for H, and at least 2.4 Å for metals) and no surface tensions. The values in a vacuum are on the same structures. There most ions with two or more negative charges don't bind their last electrons, which only the basis holds in. CCSD(T) is a composite estimate of its basis limit in a vacuum, with ωB97M-V's solvation energy added: Hartree–Fock in quadruple zeta, MP2's correlation extrapolated from triple and quadruple zeta (both by PySCF), and Psi4's DLPNO-CCSD(T) less its local MP2 in triple zeta, with its normal cut-offs, but for a tight one on pairs and looser ones on triples. The bases are jun-cc-pV(n+d)Z for H, B to F and Al to Cl, cc-pwCVnZ for the d block, and aug-cc-pwCVnZ less its highest diffuse shell for the heavier p block, with core potentials from Cu on. The d block's outer cores and the heavier p block's d shells are correlated, and other cores are frozen. On 14 small reactions of ours, the local approximation was 0.014 eV (0.6% of their mean size) from canonical CCSD(T) on average, and at most 0.04 eV (3%), and bound every complex a little too weakly.", "charges_and_bond_orders": "Charges, Wiberg's bond orders (both in intrinsic atomic orbitals) and frontier levels are ωB97M-V's in SMD. Atoms are numbered by their lines in that point's own structure, and angles are in degrees.", "free_energies": "A free energy adds to each method's energy the zero-point and thermal terms of a rigid rotor and harmonic oscillator, with Grimme's free-rotor entropy for soft modes, at 1 mol/L. Each state is the lowest arrangement that was found for it, with no symmetry number or entropy of conformers, so values are for one bond. Changes of conformer and of hydrogen bonds, the moves of protons away from an intermediate's centre or within the reactants' and products' complexes, and a metal's uptake of water are all taken to be fast.", "barriers_and_rates": "The barrier is the largest rise in free energy along the path, from the separate reactants, their complex, or any intermediate that is reached before that rise's top. B3LYP-D4, with estimated thermal terms, judges which minima off the path are so reached. But where such a minimum seemed deep enough to raise the barrier, and its way in lay within about 30 kJ/mol of that top, ωB97M-V at 25 °C settles it for all methods. Every method's barrier is along the path that is lowest by ωB97M-V, which needn't be its own lowest. Rates are Eyring's, with no tunnelling or recrossing. The continuum is that of pure water at 25 °C at every temperature, which is a rough stand-in for a hot or concentrated bath, and its own entropy is counted in the energy. Bringing molecules together costs a gas's entropy here, so a barrier from the separate reactants probably grows too fast with temperature, by roughly 15 kJ/mol in 100 K, and these rates give no reliable activation energy."}, "known_errors": "These calculations missed their check against measurements, in every method. On 31 measured rates of molecules in water, ωB97M-V's barriers are 13 kJ/mol (17%) off on average, which is over a hundredfold in rate. It orders 49 of 53 clearly different pairs of molecules' rates rightly, but its differences are about as far off as the measured ones are large. Against 19 etch rates of Si, Ge and their compounds, each taken as one site's barrier, it's 27 kJ/mol (30%) off, and orders only 16 of 21 clear pairs rightly, so it doesn't predict selectivities. Its 22 activation energies are 30 kJ/mol (51%) too low on average. No molecule tested an oxidation, fluoride's attack on Si, or any bond of Si or Ge but Si–O, and nothing tested HfO₂, ZrO₂, a low-k film or any III–V compound but AlN. For four reactions of fluoroborates, ωB97M-V's barriers are 16 kJ/mol (17%) off on average. In our own tests, three new searches in place of the one, with an earlier and less thorough way of following them up, moved 102 barriers by 4 kJ/mol (6%) on average, 13 of them by over 10, and by at most 26. Converging and vibrating the structures again in a triple-zeta basis on every atom moved 21 smaller cases' barriers by 1.2 kJ/mol (1.4%) on average, and by at most 4. The forces leave out the grid's response. Adding it, on a finer grid, moved 34 structures' free energies by 0.3 kJ/mol on average (0.4% of a typical barrier), and by at most 3.", "separate_reactants": {"about": "The zero of every level is the cluster alone at 1 mol/L, and the etchant together with its waters at 1 mol/L, each in the continuum.", "cluster": {"centre": "B6", "centre's_charge": 1.18, "centre's_neighbours": [{"atoms": "B6–O5", "group": "O(Si), which leaves", "length_ang": 1.337, "bond_order": 1.03, "charge": -0.87, "hydrogen_bonds_accepted": 0}, {"atoms": "B6–F7", "group": "F", "length_ang": 1.334, "bond_order": 0.87, "charge": -0.44, "hydrogen_bonds_accepted": 0, "angle_from_the_leaving_atom": 121}, {"atoms": "B6–F8", "group": "F", "length_ang": 1.338, "bond_order": 0.86, "charge": -0.44, "hydrogen_bonds_accepted": 0, "angle_from_the_leaving_atom": 123}], "highest_filled_eV": -11.896, "lowest_empty_eV": 0.485}, "etchant_with_its_waters": {"molecules": "H₂PO₄⁻ + 3 H₂O", "highest_filled_eV": -10.132}}, "mechanism": "associative: the centre takes a new group, and the bond breaks afterwards", "lowest_path_found": [{"point": "the reactants' complex", "molecules": "BSiH₃O₄F₂ + H₂PO₄⁻ + 3 H₂O", "free_energy_at_25_C_kJ_per_mol": {"ωB97M-V": -3.6, "PBE0-D3(BJ)": -4.6, "r²SCAN-D4": -10.4, "LC-ωPBE-D3(BJ)": -0.8, "ωB97M-V in C-PCM": -11.4}, "energy_without_thermal_terms_by_ωB97M-V_kJ_per_mol": -65.6, "centre": "B6", "centre's_charge": 1.11, "centre's_neighbours": [{"atoms": "B6–O5", "group": "O(Si), which leaves", "length_ang": 1.34, "bond_order": 1.02, "charge": -0.87, "hydrogen_bonds_accepted": 0}, {"atoms": "B6–F7", "group": "F", "length_ang": 1.341, "bond_order": 0.85, "charge": -0.44, "hydrogen_bonds_accepted": 0, "angle_from_the_leaving_atom": 120}, {"atoms": "B6–F8", "group": "F", "length_ang": 1.342, "bond_order": 0.84, "charge": -0.45, "hydrogen_bonds_accepted": 0, "angle_from_the_leaving_atom": 123}]}, {"point": "held point 1", "what": "No lower saddle was found for this part, in which B6–O13 forms. In its place this is the structure relaxed with B6–O13 held apart, from which DFT falls to the bonded side when it's let go.", "force_left_on_that_bond_eV_per_ang": 0.13, "free_energy_at_25_C_kJ_per_mol": {"ωB97M-V": 9.6, "PBE0-D3(BJ)": 4.3, "r²SCAN-D4": 1.8, "LC-ωPBE-D3(BJ)": 9.9, "ωB97M-V in C-PCM": 4.4}, "energy_without_thermal_terms_by_ωB97M-V_kJ_per_mol": -53.9, "centre": "B6", "centre's_charge": 1.14, "centre's_neighbours": [{"atoms": "B6–O5", "group": "O(Si), which leaves", "length_ang": 1.334, "bond_order": 1.03, "charge": -0.87, "hydrogen_bonds_accepted": 0}, {"atoms": "B6–F7", "group": "F", "length_ang": 1.338, "bond_order": 0.86, "charge": -0.44, "hydrogen_bonds_accepted": 0, "angle_from_the_leaving_atom": 123}, {"atoms": "B6–F8", "group": "F", "length_ang": 1.337, "bond_order": 0.86, "charge": -0.44, "hydrogen_bonds_accepted": 0, "angle_from_the_leaving_atom": 121}, {"atoms": "B6–O13", "group": "O(P)", "length_ang": 3.096, "bond_order": 0.04, "charge": -1.06, "hydrogen_bonds_accepted": 1, "angle_from_the_leaving_atom": 91}]}, {"point": "intermediate 1", "what": "an adduct", "molecules": "BSiH₅PO₈F₂⁻ + 3 H₂O", "free_energy_at_25_C_kJ_per_mol": {"ωB97M-V": -61.6, "PBE0-D3(BJ)": -62.6, "r²SCAN-D4": -65.3, "LC-ωPBE-D3(BJ)": -64.6, "ωB97M-V in C-PCM": -68.7}, "energy_without_thermal_terms_by_ωB97M-V_kJ_per_mol": -132.7, "centre": "B6", "centre's_charge": 1.0, "centre's_neighbours": [{"atoms": "B6–O5", "group": "O(Si), which leaves", "length_ang": 1.436, "bond_order": 0.81, "charge": -0.92, "hydrogen_bonds_accepted": 0}, {"atoms": "B6–F7", "group": "F", "length_ang": 1.416, "bond_order": 0.71, "charge": -0.52, "hydrogen_bonds_accepted": 0, "angle_from_the_leaving_atom": 111}, {"atoms": "B6–F8", "group": "F", "length_ang": 1.413, "bond_order": 0.72, "charge": -0.52, "hydrogen_bonds_accepted": 0, "angle_from_the_leaving_atom": 110}, {"atoms": "B6–O13", "group": "O(P)", "length_ang": 1.509, "bond_order": 0.67, "charge": -0.88, "hydrogen_bonds_accepted": 1, "angle_from_the_leaving_atom": 112}]}, {"point": "held point 2", "what": "No lower saddle was found for this part, in which B6–O5 breaks, H18 moves from O11 to O15 and H24 moves from O15 to O5. In its place this is the structure relaxed with O5–B6 held apart, from which DFT falls to the bonded side when it's let go.", "force_left_on_that_bond_eV_per_ang": 0.1, "free_energy_at_25_C_kJ_per_mol": {"ωB97M-V": 10.7, "PBE0-D3(BJ)": 10.0, "r²SCAN-D4": 4.0, "LC-ωPBE-D3(BJ)": 13.3, "ωB97M-V in C-PCM": 6.9}, "energy_without_thermal_terms_by_ωB97M-V_kJ_per_mol": -53.1, "centre": "B6", "centre's_charge": 1.14, "centre's_neighbours": [{"atoms": "B6–O5", "group": "OH(Si), which leaves", "length_ang": 3.097, "bond_order": 0.03, "charge": -0.94, "hydrogen_bonds_accepted": 0}, {"atoms": "B6–F7", "group": "F", "length_ang": 1.334, "bond_order": 0.87, "charge": -0.43, "hydrogen_bonds_accepted": 0, "angle_from_the_leaving_atom": 92}, {"atoms": "B6–F8", "group": "F", "length_ang": 1.332, "bond_order": 0.87, "charge": -0.43, "hydrogen_bonds_accepted": 0, "angle_from_the_leaving_atom": 93}, {"atoms": "B6–O13", "group": "O(P)", "length_ang": 1.341, "bond_order": 1.01, "charge": -0.84, "hydrogen_bonds_accepted": 0, "angle_from_the_leaving_atom": 86}]}, {"point": "the products' complex", "molecules": "BH₃PO₅F₂⁻ + SiH₄O₄ + 2 H₂O", "free_energy_at_25_C_kJ_per_mol": {"ωB97M-V": -59.5, "PBE0-D3(BJ)": -61.8, "r²SCAN-D4": -65.6, "LC-ωPBE-D3(BJ)": -63.0, "ωB97M-V in C-PCM": -67.1}, "energy_without_thermal_terms_by_ωB97M-V_kJ_per_mol": -129.0, "centre": "B6", "centre's_charge": 1.0, "centre's_neighbours": [{"atoms": "B6–O5", "group": "OH(Si), which leaves", "length_ang": 3.561, "bond_order": 0, "charge": -0.94, "hydrogen_bonds_accepted": 0}, {"atoms": "B6–F7", "group": "F", "length_ang": 1.434, "bond_order": 0.69, "charge": -0.5, "hydrogen_bonds_accepted": 1}, {"atoms": "B6–F8", "group": "F", "length_ang": 1.412, "bond_order": 0.73, "charge": -0.52, "hydrogen_bonds_accepted": 0}, {"atoms": "B6–O9", "group": "O(P)", "length_ang": 1.473, "bond_order": 0.73, "charge": -0.87, "hydrogen_bonds_accepted": 0}, {"atoms": "B6–O14", "group": "OH", "length_ang": 1.451, "bond_order": 0.78, "charge": -0.74, "hydrogen_bonds_accepted": 2}]}], "barrier": {"at_25_C_kJ_per_mol": {"ωB97M-V": 72.3, "PBE0-D3(BJ)": 72.6, "r²SCAN-D4": 69.3, "LC-ωPBE-D3(BJ)": 77.9, "ωB97M-V in C-PCM": 75.6}, "range_over_the_methods_kJ_per_mol": 8.6, "that_range_as_percent_of_ωB97M-V's_barrier": 12, "by_ωB97M-V_it_runs": "from intermediate 1 to held point 2", "its_parts_by_ωB97M-V_kJ_per_mol": {"energy_in_a_vacuum": 9.4, "the_continuum": 70.2, "zero_point_energy": -4.0, "thermal_enthalpy": 1.9, "minus_T_times_entropy": -5.2}, "the_same_rise_by_the_structures'_B3LYP-D4_kJ_per_mol": 78.7}, "rates": [{"celsius": 25, "barrier_by_ωB97M-V_kJ_per_mol": 72.3, "log10_of_the_rate_per_second_with_1_mol_per_L_of_etchant": {"ωB97M-V": 0.1, "PBE0-D3(BJ)": 0.1, "r²SCAN-D4": 0.6, "LC-ωPBE-D3(BJ)": -0.9, "ωB97M-V in C-PCM": -0.5}, "log10_of_the_dilute_rate_constant_from_the_separate_reactants_by_ωB97M-V_L_per_mol_s": "so high that the reactants' meeting would limit it"}, {"celsius": 80, "barrier_by_ωB97M-V_kJ_per_mol": 71.7, "log10_of_the_rate_per_second_with_1_mol_per_L_of_etchant": {"ωB97M-V": 2.3, "PBE0-D3(BJ)": 2.2, "r²SCAN-D4": 2.7, "LC-ωPBE-D3(BJ)": 1.4, "ωB97M-V in C-PCM": 1.8}}, {"celsius": 160, "barrier_by_ωB97M-V_kJ_per_mol": 71.0, "log10_of_the_rate_per_second_with_1_mol_per_L_of_etchant": {"ωB97M-V": 4.4, "PBE0-D3(BJ)": 4.4, "r²SCAN-D4": 4.8, "LC-ωPBE-D3(BJ)": 3.7, "ωB97M-V in C-PCM": 4.0}}], "another_path": {"mechanism": "associative: the centre takes a new group, and the bond breaks afterwards", "points": ["the reactants' complex", "held point 1", "intermediate 1", {"point": "saddle 1", "what": "Between the two ends of its descents, H24 moves from O15 to O5.", "unstable_mode_per_cm": "458i", "that_mode_mostly_changes": ["O15–H24", "O5–H24"], "free_energy_at_25_C_kJ_per_mol": {"ωB97M-V": -20.4, "PBE0-D3(BJ)": -24.5, "r²SCAN-D4": -31.8, "LC-ωPBE-D3(BJ)": -26.4, "ωB97M-V in C-PCM": -16.1}, "energy_without_thermal_terms_by_ωB97M-V_kJ_per_mol": -85.0, "note": "By ωB97M-V, with the thermal terms, it lies under a neighbouring minimum, and so is no barrier from that side.", "centre": "B6", "centre's_charge": 1.01, "centre's_neighbours": [{"atoms": "B6–O5", "group": "OH(Si), which leaves", "length_ang": 1.524, "bond_order": 0.63, "charge": -0.81, "hydrogen_bonds_accepted": 0}, {"atoms": "B6–F7", "group": "F", "length_ang": 1.405, "bond_order": 0.73, "charge": -0.51, "hydrogen_bonds_accepted": 0, "angle_from_the_leaving_atom": 106}, {"atoms": "B6–F8", "group": "F", "length_ang": 1.403, "bond_order": 0.74, "charge": -0.51, "hydrogen_bonds_accepted": 0, "angle_from_the_leaving_atom": 108}, {"atoms": "B6–O13", "group": "O(P)", "length_ang": 1.443, "bond_order": 0.79, "charge": -0.88, "hydrogen_bonds_accepted": 0, "angle_from_the_leaving_atom": 112}], "other_changing_bonds": [{"atoms": "O5–H24", "length_ang": 1.165, "bond_order": 0.44}, {"atoms": "O15–H24", "length_ang": 1.26, "bond_order": 0.37}]}, {"point": "intermediate 2", "what": "an adduct", "molecules": "BSiH₅PO₈F₂⁻ + 3 H₂O", "free_energy_at_25_C_kJ_per_mol": {"ωB97M-V": -17.6, "PBE0-D3(BJ)": -20.5, "r²SCAN-D4": -27.1, "LC-ωPBE-D3(BJ)": -22.5, "ωB97M-V in C-PCM": -15.8}, "energy_without_thermal_terms_by_ωB97M-V_kJ_per_mol": -86.7, "centre": "B6", "centre's_charge": 1.02, "centre's_neighbours": [{"atoms": "B6–O5", "group": "OH(Si), which leaves", "length_ang": 1.545, "bond_order": 0.6, "charge": -0.78, "hydrogen_bonds_accepted": 0}, {"atoms": "B6–F7", "group": "F", "length_ang": 1.399, "bond_order": 0.74, "charge": -0.5, "hydrogen_bonds_accepted": 0, "angle_from_the_leaving_atom": 105}, {"atoms": "B6–F8", "group": "F", "length_ang": 1.399, "bond_order": 0.74, "charge": -0.5, "hydrogen_bonds_accepted": 0, "angle_from_the_leaving_atom": 107}, {"atoms": "B6–O13", "group": "O(P)", "length_ang": 1.436, "bond_order": 0.8, "charge": -0.88, "hydrogen_bonds_accepted": 0, "angle_from_the_leaving_atom": 111}]}, {"point": "held point 3", "what": "No clearly lower saddle was found for this part, in which B6–O5 breaks. So B3LYP-D4 held that bond at a series of lengths, and relaxed each structure from its neighbour, starting from an arrangement that the learned potential had searched for. This is that scan's highest point.", "scan's_lengths_ang": [1.55, 1.64, 1.79, 1.96, 2.13, 2.3, 2.46, 2.62, 2.78, 2.94, 3.1], "scan's_B3LYP-D4_energies_above_a_minimum_with_the_bond_whole_kJ_per_mol": [3.2, 5.7, 16.6, 27.2, 32.3, 34.3, 35.5, 36.4, 37.5, 38.6, 39.9], "free_energy_at_25_C_kJ_per_mol": {"ωB97M-V": 14.4, "PBE0-D3(BJ)": 13.5, "r²SCAN-D4": 7.5, "LC-ωPBE-D3(BJ)": 17.9, "ωB97M-V in C-PCM": 14.3}, "energy_without_thermal_terms_by_ωB97M-V_kJ_per_mol": -52.1, "centre": "B6", "centre's_charge": 1.14, "centre's_neighbours": [{"atoms": "B6–O5", "group": "OH(Si), which leaves", "length_ang": 3.097, "bond_order": 0.03, "charge": -0.93, "hydrogen_bonds_accepted": 0}, {"atoms": "B6–F7", "group": "F", "length_ang": 1.333, "bond_order": 0.88, "charge": -0.43, "hydrogen_bonds_accepted": 0, "angle_from_the_leaving_atom": 91}, {"atoms": "B6–F8", "group": "F", "length_ang": 1.333, "bond_order": 0.87, "charge": -0.43, "hydrogen_bonds_accepted": 0, "angle_from_the_leaving_atom": 88}, {"atoms": "B6–O13", "group": "O(P)", "length_ang": 1.346, "bond_order": 1.01, "charge": -0.83, "hydrogen_bonds_accepted": 1, "angle_from_the_leaving_atom": 93}]}, "the products' complex"], "barrier_at_25_C_kJ_per_mol": {"ωB97M-V": 76.0, "PBE0-D3(BJ)": 76.0, "r²SCAN-D4": 72.8, "LC-ωPBE-D3(BJ)": 82.4, "ωB97M-V in C-PCM": 83.1}}, "other_minima": [{"point": "intermediate 3", "what": "an adduct", "molecules": "BSiH₄O₅F₂⁻ + H₃PO₄ + 2 H₂O", "free_energy_at_25_C_kJ_per_mol": {"ωB97M-V": -54.9, "PBE0-D3(BJ)": -57.4, "r²SCAN-D4": -61.2, "LC-ωPBE-D3(BJ)": -58.8, "ωB97M-V in C-PCM": -60.0}, "energy_without_thermal_terms_by_ωB97M-V_kJ_per_mol": -125.5, "centre": "B6", "centre's_charge": 1.0, "centre's_neighbours": [{"atoms": "B6–O5", "group": "O(Si), which leaves", "length_ang": 1.456, "bond_order": 0.76, "charge": -0.91, "hydrogen_bonds_accepted": 1}, {"atoms": "B6–F7", "group": "F", "length_ang": 1.433, "bond_order": 0.7, "charge": -0.52, "hydrogen_bonds_accepted": 0, "angle_from_the_leaving_atom": 110}, {"atoms": "B6–F8", "group": "F", "length_ang": 1.421, "bond_order": 0.72, "charge": -0.52, "hydrogen_bonds_accepted": 0, "angle_from_the_leaving_atom": 110}, {"atoms": "B6–O14", "group": "OH", "length_ang": 1.464, "bond_order": 0.76, "charge": -0.74, "hydrogen_bonds_accepted": 1, "angle_from_the_leaving_atom": 109}]}], "ways_into_side_wells": [{"from": "the reactants' complex", "to": "intermediate 3", "point": "held point 4", "what": "No lower saddle was found for this part, in which B6–O14 forms and H22 moves from O14 to O11. In its place this is the structure relaxed with B6–O14 held apart, from which DFT falls to the bonded side when it's let go.", "force_left_on_that_bond_eV_per_ang": 0.08, "free_energy_at_25_C_kJ_per_mol": {"ωB97M-V": 8.3, "PBE0-D3(BJ)": 4.9, "r²SCAN-D4": 0.9, "LC-ωPBE-D3(BJ)": 10.4, "ωB97M-V in C-PCM": 4.9}, "energy_without_thermal_terms_by_ωB97M-V_kJ_per_mol": -57.2, "centre": "B6", "centre's_charge": 1.14, "centre's_neighbours": [{"atoms": "B6–O5", "group": "O(Si), which leaves", "length_ang": 1.34, "bond_order": 1.03, "charge": -0.87, "hydrogen_bonds_accepted": 1}, {"atoms": "B6–F7", "group": "F", "length_ang": 1.337, "bond_order": 0.87, "charge": -0.43, "hydrogen_bonds_accepted": 0, "angle_from_the_leaving_atom": 123}, {"atoms": "B6–F8", "group": "F", "length_ang": 1.335, "bond_order": 0.87, "charge": -0.43, "hydrogen_bonds_accepted": 0, "angle_from_the_leaving_atom": 120}, {"atoms": "B6–O14", "group": "OH₂", "length_ang": 3.097, "bond_order": 0.04, "charge": -0.77, "hydrogen_bonds_accepted": 1, "angle_from_the_leaving_atom": 92}]}], "net_reaction": {"about": "That bond's reaction with the neutral reagent, between separate molecules in the continuum with no explicit water, each at 1 mol/L but for water, which is pure. Against eight measured equilibria, ωB97M-V's net reactions are 28 kJ/mol (109%) too favourable for the four in which HF replaces a borate's OH, and 6 (47%) off on average for the rest.", "smiles": "O=P(O)(O)O + O[Si](O)(O)OB(F)F >> O=P(O)(O)OB(F)F + O[Si](O)(O)O", "free_energy_at_25_C_kJ_per_mol": {"ωB97M-V": 18.0, "PBE0-D3(BJ)": 18.5, "r²SCAN-D4": 18.2, "LC-ωPBE-D3(BJ)": 18.6, "CCSD(T)": 17.7, "ωB97M-V in C-PCM": 21.6}, "energy_without_thermal_terms_by_ωB97M-V_kJ_per_mol": 19.8}, "starts_in_the_search": 9249, "doubts": ["Some of these results are doubtful; see the notes after them."], "series": ["B–OSi(OH)₃, with OH or F on the centre, in which what changes is the number of F groups on the centre", "BF₂–OSi(OH)₃ with each etchant"], "structures_ang": {"the separate cluster": ["O -1.781 0.660 1.053", "Si -0.411 -0.077 0.591", "O 0.725 0.113 1.736", "O -0.546 -1.670 0.285", "O -0.028 0.740 -0.793", "B 0.957 0.749 -1.697", "F 0.916 1.581 -2.739", "F 2.023 -0.056 -1.617", "H -2.229 0.372 1.863", "H 1.533 -0.423 1.716", "H -1.158 -1.988 -0.396"], "the reactants' complex": ["O 0.130 -2.929 2.281", "Si 1.325 -1.829 2.347", "O 2.434 -2.252 3.459", "O 0.838 -0.335 2.756", "O 2.012 -1.802 0.838", "B 2.310 -0.960 -0.161", "F 2.791 -1.437 -1.319", "F 2.370 0.371 -0.002", "O -0.953 0.324 0.901", "P -1.204 -0.717 -0.171", "O 0.075 -0.792 -1.136", "O -2.415 -0.265 -1.100", "O -1.473 -2.112 0.312", "O 0.341 1.242 -2.777", "O -1.035 2.970 0.453", "O -2.056 2.252 -1.920", "H -0.541 -2.739 1.565", "H 2.813 -3.143 3.441", "H 0.149 0.032 2.131", "H -2.745 2.819 -2.300", "H -2.364 0.680 -1.425", "H 0.347 0.953 -3.702", "H 0.192 -0.011 -1.767", "H -0.948 2.001 0.660", "H -1.742 2.689 -1.082", "H -0.525 1.696 -2.650", "H -0.126 3.294 0.366"], "held point 1": ["O 0.736 0.186 2.288", "Si 0.751 1.535 1.394", "O 1.220 1.313 -0.145", "O 1.721 2.643 2.087", "O -0.763 2.184 1.244", "B -2.053 1.931 1.464", "F -2.486 1.014 2.336", "F -3.000 2.640 0.840", "O -0.816 -1.225 -2.661", "P -1.681 -0.035 -2.014", "O -2.795 0.264 -2.963", "O -0.705 1.242 -2.026", "O -2.028 -0.388 -0.587", "O 0.973 -2.404 -1.010", "O 2.945 -0.549 -0.747", "O -0.590 -1.772 1.089", "H 0.234 -0.600 1.926", "H 1.927 0.630 -0.374", "H 1.616 2.852 3.027", "H -0.150 -1.654 -2.057", "H 0.005 1.239 -1.332", "H 0.460 -2.350 -0.163", "H 1.138 -3.346 -1.171", "H 3.370 -0.391 -1.604", "H 2.318 -1.300 -0.896", "H -1.144 -2.386 1.593", "H -1.202 -1.273 0.462"], "intermediate 1": ["O 0.954 0.176 2.243", "Si 0.694 1.510 1.343", "O 1.285 1.325 -0.185", "O 1.509 2.676 2.155", "O -0.859 1.921 1.184", "B -2.072 1.255 0.800", "F -2.683 0.617 1.906", "F -2.979 2.190 0.254", "O -1.169 -1.195 -2.187", "P -1.669 0.235 -1.758", "O -2.892 0.585 -2.515", "O -0.518 1.274 -2.051", "O -1.819 0.153 -0.201", "O 0.880 -2.302 -0.950", "O 3.014 -0.601 -0.667", "O -0.556 -1.888 1.289", "H 0.445 -0.634 1.998", "H 2.007 0.650 -0.358", "H 1.549 3.564 1.770", "H -0.355 -1.579 -1.733", "H 0.228 1.292 -1.369", "H 0.452 -2.347 -0.059", "H 1.013 -3.220 -1.233", "H 3.481 -0.492 -1.509", "H 2.332 -1.298 -0.832", "H -1.044 -2.507 1.854", "H -1.229 -1.360 0.810"], "held point 2": ["O 1.307 -1.967 0.829", "Si 0.521 -1.247 2.072", "O 0.901 0.340 2.180", "O 0.964 -1.999 3.465", "O -1.089 -1.476 1.952", "B -1.833 -1.137 -1.035", "F -1.517 -2.404 -1.309", "F -3.112 -0.885 -0.760", "O -0.673 1.918 -2.380", "P -0.772 1.424 -0.884", "O -2.023 1.947 -0.266", "O 0.532 1.621 -0.157", "O -0.871 -0.203 -1.077", "O 1.365 0.743 -3.556", "O -2.696 0.663 2.057", "O 2.303 -0.214 -1.084", "H 1.676 -1.397 0.112", "H -2.478 1.185 1.244", "H 1.911 -2.115 3.633", "H -2.464 1.242 2.799", "H 0.767 0.885 1.361", "H 1.824 0.341 -2.782", "H 2.013 1.349 -3.950", "H -1.686 -0.681 2.023", "H 0.118 1.532 -2.880", "H 3.231 -0.009 -0.894", "H 1.782 0.544 -0.714"], "the products' complex": ["O -0.686 -0.088 2.955", "Si -1.409 -1.414 2.275", "O -0.293 -2.483 1.776", "O -2.298 -2.264 3.358", "O -2.415 -0.842 1.137", "B -0.716 0.354 -1.755", "F -0.030 1.411 -2.439", "F -1.412 -0.399 -2.726", "O 0.238 -0.544 -1.083", "P 1.670 -0.449 -0.482", "O 1.920 1.032 -0.024", "O 2.726 -0.697 -1.616", "O 1.850 -1.466 0.592", "O -1.611 0.899 -0.752", "O -0.080 2.019 1.240", "O 2.339 0.778 -3.725", "H 0.022 -0.239 3.600", "H 0.519 -2.127 1.319", "H -3.099 -1.855 3.717", "H -2.106 -0.204 0.441", "H 1.159 1.454 0.528", "H 2.635 -0.114 -2.442", "H -2.343 1.400 -1.142", "H -0.266 1.363 1.949", "H -0.733 1.783 0.540", "H 1.478 1.155 -3.454", "H 2.942 1.537 -3.787"], "saddle 1": ["O 0.076 -1.156 -1.421", "Si 1.362 -1.020 -0.431", "O 1.873 -2.542 -0.179", "O 2.522 -0.044 -0.985", "O 0.823 -0.428 1.052", "B 0.736 1.024 1.507", "F -0.046 1.009 2.675", "F 2.034 1.465 1.809", "O -1.620 3.362 -0.420", "P -1.160 1.945 -0.363", "O -0.895 1.252 -1.693", "O -2.245 1.100 0.453", "O 0.185 1.877 0.483", "O 1.592 1.783 -2.679", "O -0.704 -1.923 2.190", "O -2.270 -1.591 0.072", "H -0.356 -0.267 -1.632", "H 2.615 -2.715 0.420", "H 2.261 0.686 -1.620", "H -1.462 -1.925 1.542", "H -2.260 0.120 0.285", "H 1.846 2.693 -2.462", "H 0.641 1.709 -2.406", "H 0.114 -1.130 1.653", "H -1.041 -1.535 3.015", "H -1.569 -1.694 -0.608", "H -3.054 -2.056 -0.258"], "intermediate 2": ["O 0.067 -1.144 -1.416", "Si 1.357 -1.024 -0.436", "O 1.855 -2.545 -0.173", "O 2.515 -0.040 -0.970", "O 0.824 -0.422 1.061", "B 0.728 1.054 1.507", "F -0.056 1.038 2.666", "F 2.026 1.484 1.804", "O -1.625 3.364 -0.430", "P -1.167 1.946 -0.377", "O -0.901 1.255 -1.708", "O -2.246 1.099 0.443", "O 0.185 1.875 0.462", "O 1.601 1.772 -2.675", "O -0.696 -1.987 2.223", "O -2.278 -1.577 0.070", "H -0.362 -0.253 -1.634", "H 2.608 -2.723 0.410", "H 2.259 0.688 -1.612", "H -1.454 -1.970 1.586", "H -2.259 0.117 0.279", "H 1.861 2.681 -2.461", "H 0.648 1.708 -2.412", "H 0.186 -1.080 1.629", "H -1.039 -1.629 3.058", "H -1.569 -1.681 -0.601", "H -3.069 -2.005 -0.293"], "held point 3": ["O 2.500 -2.555 -0.912", "Si 1.643 -1.270 -0.352", "O 2.622 0.029 -0.442", "O 0.293 -1.057 -1.265", "O 1.244 -1.587 1.195", "B -0.184 0.862 2.443", "F -0.849 0.066 3.280", "F 1.015 1.291 2.837", "O -1.966 -0.513 0.013", "P -2.108 0.907 0.497", "O -3.232 1.264 1.396", "O -2.046 1.922 -0.710", "O -0.677 1.270 1.259", "O 1.394 2.440 -0.512", "O -1.211 -2.596 1.601", "O -0.208 1.327 -2.519", "H 2.920 -2.483 -1.782", "H 2.210 0.934 -0.439", "H -0.574 -0.903 -0.791", "H -1.387 -3.419 1.121", "H -1.389 1.696 -1.438", "H 0.712 2.300 0.169", "H 0.910 2.280 -1.349", "H 0.379 -2.044 1.379", "H -1.627 -1.883 1.058", "H 0.046 0.406 -2.273", "H -0.431 1.317 -3.463"], "intermediate 3": ["O 0.894 -2.162 -1.536", "Si -0.413 -1.208 -1.737", "O -1.300 -2.019 -2.852", "O -0.019 0.266 -2.337", "O -1.186 -1.035 -0.307", "B -2.430 -0.329 -0.032", "F -3.144 -0.087 -1.251", "F -3.262 -1.130 0.797", "O 2.439 1.699 0.081", "P 1.173 2.361 0.748", "O -0.029 2.028 -0.213", "O 0.884 1.633 2.113", "O 1.400 3.808 0.950", "O -2.115 0.934 0.638", "O 0.416 -0.933 1.891", "O 2.564 -0.933 0.252", "H 1.607 -1.805 -0.957", "H -2.183 -1.669 -3.043", "H 0.085 0.983 -1.673", "H -0.242 -1.056 1.162", "H 0.676 0.644 2.068", "H -2.891 1.499 0.765", "H -0.909 1.634 0.191", "H 1.956 -1.084 1.016", "H 0.104 -1.449 2.650", "H 3.430 -1.284 0.511", "H 2.493 0.693 0.104"], "held point 4": ["O -3.785 1.500 -0.072", "Si -2.188 1.233 0.068", "O -1.592 2.025 1.355", "O -1.526 1.648 -1.346", "O -1.901 -0.394 0.357", "B -2.166 -1.520 -0.320", "F -2.885 -1.539 -1.447", "F -1.742 -2.699 0.139", "O 3.131 0.564 0.102", "P 1.944 1.624 -0.060", "O 1.036 1.174 -1.191", "O 1.133 1.534 1.329", "O 2.534 2.989 -0.157", "O 0.523 -1.388 -1.850", "O 0.513 -0.886 2.097", "O 2.168 -1.950 0.184", "H -4.371 1.342 0.683", "H -0.611 2.009 1.453", "H -0.527 1.535 -1.372", "H -0.378 -0.920 1.709", "H 1.074 -1.423 1.490", "H 0.711 -0.429 -1.671", "H 0.805 -1.540 -2.764", "H 2.718 -2.747 0.141", "H 0.942 0.590 1.650", "H 1.602 -1.939 -0.633", "H 2.840 -0.391 0.126"]}, "notes_on_the_results": {"doubts": ["The highest point of the climb is held point 2, and no saddle, so the barrier is only a rough one."]}, "run_times": ["search by a learned potential (OrbMol-v2) plus a model of solvation (27 atoms): 966 s on 32 vCPUs (AMD EPYC).", "convergence of saddles, with the descents to their ends, by B3LYP-D4 in C-PCM water, in PySCF, 6 runs (27 atoms): 475 to 1,100 s each on 16 vCPUs (AMD EPYC, Intel Xeon).", "relaxation of the lowest candidates by B3LYP-D4 in C-PCM water, in PySCF, 8 runs (27 atoms): 48 to 2,018 s each on 16 vCPUs (AMD EPYC, Intel Xeon).", "vibrations by B3LYP-D4 in C-PCM water, in PySCF, 10 runs (27 atoms): 482 to 1,139 s each on 32 vCPUs (AMD EPYC, Intel Xeon).", "def2-TZVPD single points in PySCF, in four functionals in SMD water, and in ωB97M-V also in C-PCM and a vacuum, 12 runs (27 atoms): 805 to 1,123 s each on 8 vCPUs (AMD EPYC, Intel Xeon).", "search by a learned potential (OrbMol-v2) plus a model of solvation, 6 runs (11 to 27 atoms): 91 to 1,264 s each on 16 vCPUs (AMD EPYC, Intel Xeon).", "relaxed scan of a bond by B3LYP-D4 in C-PCM water, in PySCF, 2 runs (27 atoms): 652 to 731 s each on 16 vCPUs (AMD EPYC).", "relaxation of the lowest candidates by B3LYP-D4 in C-PCM water, in PySCF, 5 runs (8 to 16 atoms): 57 to 232 s each on 4 vCPUs (AMD EPYC).", "vibrations by B3LYP-D4 in C-PCM water, in PySCF, 4 runs (8 to 11 atoms): 62 to 215 s each on 4 vCPUs (AMD EPYC).", "vibrations by B3LYP-D4 in C-PCM water, in PySCF (16 atoms): 207 s on 16 vCPUs (AMD EPYC).", "search by a learned potential (OrbMol-v2) plus a model of solvation, 3 runs (8 to 10 atoms): 161 to 421 s each on 4 vCPUs (AMD EPYC).", "def2-TZVPD single points in PySCF, in four functionals in SMD water, and in ωB97M-V also in C-PCM and a vacuum, 5 runs (8 to 16 atoms): 118 to 262 s each on 4 vCPUs (AMD EPYC, Intel Xeon)."]}